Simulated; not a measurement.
{"formula": "LaZnSi", "space_group": "I-4m2", "property": "plasma frequency and Fermi velocity", "method": {"name": "r²SCAN", "program": "The DFT code and BoltzTraP2 26.3.1", "known_error": "In our tests on 28 metals, its plasma frequencies missed the measured ones by 13% in the median and were mostly too high, most of all in the magnets Fe and FeSn, at 1.7 and 2.6 times the measured."}, "notes": ["BoltzTraP2 interpolated the bands from 330 irreducible k-points. The sums over the Fermi surface are at 300 K, without spin–orbit coupling. The plasma frequency is Drude's, unscreened. All electrons are taken to have one mean free path λ, which isn't calculated. Correlations that make electrons heavier are left out.", "These are the figures of the magnetic order that is given, and can change much with that order."], "caution": "The crystal's structure or ground state is in some doubt; see the notes after the results.", "structure": {"cell": {"a": 4.294, "c": 14.569}, "sites": [["La", "2a", 0, 0, 0], ["La", "2c", 0, 0.5, 0.25], ["Zn", "4e", 0, 0, 0.4154], ["Si", "4f", 0, 0.5, 0.6682]], "relaxed_in": "r²SCAN", "starting_structure": "a calculated one from the Alexandria database"}, "values": {"plasma_frequency_eV": 2.94, "rms_fermi_velocity_1e5_m_per_s": 4.1, "resistivity_times_mean_free_path_1e-16_ohm_m2": 24.7, "lowest_plasma_frequency_eV": 2.89, "highest_plasma_frequency_eV": 3.05, "resistivity_times_mean_free_path_along_best_axis_1e-16_ohm_m2": 23.3, "resistivity_times_mean_free_path_along_worst_axis_1e-16_ohm_m2": 25.5, "spin_polarisation_of_current_percent": 1}, "ground_state": {"method": "r²SCAN", "program": "dft", "energy_above_hull_meV_per_atom": 28, "magnetic_order": "ferromagnetic", "kind_of_order_is_decided_in_this_method": false}, "notes_on_the_results": {"notes": ["The plasma frequency is 2.89 eV in the ab plane and 3.05 along c, with a root mean square of 2.94.", "The resistivity times λ is 25.5 × 10⁻¹⁶ Ω m² in the ab plane and 23.3 along c, with a harmonic mean of 24.7.", "The mean plasma frequency is 2.09 eV for the majority spin and 2.07 eV for the minority spin, which add in squares. In these sums the two spins have 0.24 and 0.20 states per eV and atom, with root-mean-square velocities of 3.93 and 4.30 × 10⁵ m/s. With one relaxation time, the current's spin polarisation is 1%, in favour of the majority spin.", "The remaining notes are on the crystal's structure and ground state.", "The crystal lies 28 meV per atom above another structure of this formula, one built by analogy with a form of LaZnSn, in space group P6_3/mmc.", "The magnetic order is undecided, since a rougher run with opposed spins, which are slight within the atomic spheres, ended near or below parallel spins and wasn't followed up. DFT often gives a metal weak moments that the real one lacks, so this one's may not be real."]}, "run_times": {"this_property": ["r²SCAN single point with band energies, 5 runs (6 atoms, 800 k-points, spin-polarised): from 17 s (bands at 60 k-points) to 50 s (bands at 320 k-points) on 16 vCPUs (Intel Xeon), summing to 2.2 min.", "BoltzTraP2, band interpolation and Boltzmann transport, 3 runs (6 atoms, 6 bands): from 5 s (60 irreducible k-points) to 5 s (330 irreducible k-points) on 4 vCPUs (Intel Xeon), summing to 15 s.", "Together these used 36 vCPU-minutes."]}}